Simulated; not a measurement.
{"subject": "Diffusion of Ga along the coincidence interface of Ru(0001) with β-Si3N4(0001)", "series": ["Solutes and the host's own atoms diffusing along the coincidence interface of Ru(0001) with β-Si3N4(0001), in which the moving element changes", "Diffusion of Ga along interfaces of Ru (hcp), in which the liner or cap changes"], "method": "Plane-wave PAW r²SCAN, at a cutoff of 510 eV, with no spin–orbit coupling, zero-point energy, tunnelling or entropy. The periodic cell has 318 sites and one defect, 13.5 Å from its images. Its size is fixed, as are the atoms at its second interface, 12.5 Å away. The perfect crystal's cell has 96 sites, and meshes that are about as dense. A learned potential proposed the defect's forms and the hops between them, some of several atoms at once, from 4.5 Å into the Ru, where heights are negative, to 1.0 Å beyond the interface. The guest wasn't tried on the sites of the Si3N4 or inside that, where it may lie lower. An optimiser of ours then relaxed on r²SCAN's forces the forms that might be lowest, and the forms and saddles of the lowest routes, aiming at 0.03 eV/Å, on 2 k-points and with a Gaussian smearing of 0.25 eV. Those runs had no spin. It passed by those of the host's hops that the potential, corrected by the case's DFT results, put about 0.3 eV or more under their route's top. Hops in which atoms pass from site to site in a ring round the cell were left out. Each relaxed hop was traced from end to end, in steps that move no atom by more than about 1 Å, so a short one may have no points but its ends and its top. No frequencies were calculated. Each energy is a single point on 16 k-points, with a search for lower electronic states, extrapolated from a smearing of 0.15 eV. There the program solves a few k-points and interpolates to the rest, and the search's trials take a coarser mesh. The other methods are such single points on r²SCAN's deciding structures, on 16 k-points, scaled to their own volume of Ru: PBEsol (480 eV, lengths × 0.9954) and RPBE (480 eV, lengths × 1.0116). Lengths, charges and moments are r²SCAN's. A route is a chain of hops that carries Ga on without end, at least partly along the named direction, and its migration barrier is its highest point over that defect's lowest form. A guest and its vacancy or extra atom travel together, within about half the cell's width, so routes on which they part are left out. Each activation energy counts from the lowest state in its own cell, so where the interface binds the mover it can have a higher one than the crystal and still carry more. An activation energy adds the cost of forming that defect from the lowest state of Ga in the same cell, with the host's atoms taken from or given to the perfect crystal.", "known_errors": "In random cases without a gap, a second search, twice as hard and on another potential, changed the easiest direction's value by 0.03 eV on average (2% of the mean value), and by over 0.1 eV in 4 of 32, and the other direction's by 0.02 eV on average (1% of the mean value), and by over 0.1 eV in 3 of 32. In tests, mostly of metals' grain boundaries, a new search in a cell of about twice the area changed the easiest direction's value by 0.15 eV on average (8% of the mean value), and by over 0.1 eV in 7 of 12, and the other direction's by 0.13 eV on average (6% of the mean value), and by over 0.1 eV in 3 of 11. One ordered boundary or interface at 0 K isn't a real one, which is more disordered and has many routes.", "lab_check": "This sort missed its lab check, of activation energies along wires' interfaces. Differences between liners or caps were off by 0.39 eV, or 128% of their measured size. Real liners and caps are often amorphous, and ours are crystals.", "clean_interface": {"method": "r²SCAN", "surface_cells_of_wire_and_partner": [25, 3], "angle_between_their_shortest_lattice_vectors_deg": 30.0, "wire_strain_percent": 0, "partner_principal_strains_percent": [2.6, 2.6], "wire_thickness_A": 12.5, "partner_thickness_A": 12.0, "wire_atoms_in_a_full_layer": 25, "wire_atoms_added_at_the_interface": 0, "wires_outer_layers": [{"atoms": 25, "spacing_from_the_partners_first_layer_A": 2.01}], "pairs_across_the_interface": {"Ru-N": {"shortest_A": 2.09, "within_2.6_A": {"pairs_per_nm2": 11.4, "mean_A": 2.26}}, "Ru-Si": {"shortest_A": 2.3, "within_3.08_A": {"pairs_per_nm2": 17.1, "mean_A": 2.69}}}, "work_of_separation_J_m2": 2.63, "work_of_parting_one_layer_within_the_wire_J_m2": 5.14, "found_by": "learned potentials' searches over translations and the number of the wire's atoms, with the lowest forms relaxed in r²SCAN. The orientation and termination were chosen, and the interface was kept sharp."}, "in_the_perfect_crystal": [{"defect": "Ga on a site", "searched": {"PET-MAD": {"starts": 5, "forms": 1}, "r²SCAN": {"forms": 1}}, "forms": [{"form": "A", "Ga": {"neighbours_A": {"Ru": [2.67, 2.67, 2.67, 2.67, 2.67, 2.67, 2.73, 2.73, 2.73, 2.73, 2.73, 2.73]}, "next_atom_beyond_those_A": 3.78, "Voronoi_volume_A3": 13.9, "from_the_nearest_Ru_site_A": 0.0, "Bader_charge_e": 0.44}, "over_the_lowest_form_eV": {"r²SCAN": 0.0}}], "lowest_form_over_the_lowest_state_of_Ga_here_eV": {"r²SCAN": 0.0, "PBEsol": 0.0, "RPBE": 0.0}}, {"defect": "Ga in place of Ru, with one Ru vacancy", "searched": {"PET-MAD": {"starts": 40, "forms": 10, "paths": 31}, "r²SCAN": {"forms": 4, "paths": 2, "further_tops_looked_at": 3}}, "forms": [{"form": "A", "Ga": {"neighbours_A": {"Ru": [2.63, 2.63, 2.66, 2.67, 2.7, 2.71, 2.72, 2.73, 2.73, 2.77, 2.77]}, "next_atom_beyond_those_A": 3.73, "Voronoi_volume_A3": 15.1, "from_the_nearest_Ru_site_A": 0.08, "Bader_charge_e": 0.41}, "emptiest_Ru_site_before_it_was_emptied": {"neighbours_A": {"Ru": [2.64, 2.64, 2.64, 2.64, 2.64, 2.64, 2.7, 2.7, 2.7, 2.7, 2.7, 2.7]}, "next_atom_beyond_those_A": 3.78, "Voronoi_volume_A3": 13.5}, "nearest_atom_to_that_site_now_A": 2.56, "Ga_to_that_A": 2.56, "over_the_lowest_form_eV": {"r²SCAN": 0.0}}, {"form": "B", "Ga": {"neighbours_A": {"Ru": [2.64, 2.65, 2.66, 2.66, 2.68, 2.69, 2.69, 2.72, 2.74, 2.76, 2.81]}, "next_atom_beyond_those_A": 3.73, "Voronoi_volume_A3": 15.0, "from_the_nearest_Ru_site_A": 0.06, "Bader_charge_e": 0.39}, "emptiest_Ru_site_before_it_was_emptied": {"neighbours_A": {"Ru": [2.64, 2.64, 2.64, 2.64, 2.64, 2.64, 2.7, 2.7, 2.7, 2.7, 2.7, 2.7]}, "next_atom_beyond_those_A": 3.78, "Voronoi_volume_A3": 13.5}, "nearest_atom_to_that_site_now_A": 2.61, "Ga_to_that_A": 2.65, "over_the_lowest_form_eV": {"r²SCAN": 0.08}}], "lowest_form_over_the_lowest_state_of_Ga_here_eV": {"r²SCAN": 2.5, "PBEsol": 2.7, "RPBE": 2.34}, "main_hops": [{"hop": 1, "between_forms": ["A", "A"], "atoms_that_move_A": [["Ga", 2.48]], "Ga_at_the_top": {"neighbours_A": {"Ru": [2.43, 2.43, 2.43, 2.43]}, "next_atom_beyond_those_A": 2.99, "Voronoi_volume_A3": 17.3, "Bader_charge_e": 0.51}, "top_over_its_two_ends_eV": {"r²SCAN": [0.76, 0.76]}, "top_over_the_lowest_form_eV": {"r²SCAN": 0.76}}, {"hop": 2, "between_forms": ["A", "B"], "atoms_that_move_A": [["Ru", 2.64]], "Ru_at_the_top": {"neighbours_A": {"Ru": [2.43, 2.45, 2.47], "Ga": [2.49]}, "next_atom_beyond_those_A": 2.93, "Voronoi_volume_A3": 17.3, "Bader_charge_e": -0.02}, "top_over_its_two_ends_eV": {"r²SCAN": [2.16, 2.09]}, "top_over_the_lowest_form_eV": {"r²SCAN": 2.16}}], "lowest_route_in_any_direction": {"hops_in_a_repeat": 6, "repeat_A": 4.26, "highest_hop": 2, "migration_barrier_eV": {"r²SCAN": 2.16, "PBEsol": 2.24, "RPBE": 2.02}}}, {"defect": "Ga as an interstitial, or on a site beside an interstitial Ru atom", "not_calculated": "The learned potential put this defect's forms, and any routes that it found, over 1 eV above another's."}], "at_the_interface": [{"defect": "Ga on a site", "searched": {"PET-MAD": {"starts": 34, "forms": 18}, "r²SCAN": {"forms": 1}}, "forms": [{"form": "A", "Ga": {"height_A": -0.93, "neighbours_A": {"Ru": [2.59, 2.59, 2.6, 2.66, 2.66, 2.67, 2.72, 2.73, 2.73], "N": [3.16, 3.16, 3.16, 3.2]}, "next_atom_beyond_those_A": 3.72, "Voronoi_volume_A3": 15.4, "from_the_nearest_Ru_site_A": 0.1, "Bader_charge_e": 0.45}, "over_the_lowest_form_eV": {"r²SCAN": 0.0}}], "lowest_form_over_the_lowest_state_of_Ga_here_eV": {"r²SCAN": 0.0, "PBEsol": 0.0, "RPBE": 0.0}}, {"defect": "Ga in place of Ru, with one Ru vacancy", "searched": {"PET-MAD": {"starts": 292, "forms": 261, "paths": 416}, "r²SCAN": {"forms": 19, "paths": 12, "further_tops_looked_at": 2}}, "forms": [{"form": "A", "Ga": {"height_A": -1.03, "neighbours_A": {"Ru": [2.55, 2.6, 2.61, 2.64, 2.64, 2.73, 2.76, 2.83], "N": [3.06, 3.17], "Si": [3.08]}, "next_atom_beyond_those_A": 3.56, "Voronoi_volume_A3": 17.0, "from_the_nearest_Ru_site_A": 0.05, "Bader_charge_e": 0.42}, "emptiest_Ru_site_before_it_was_emptied": {"height_A": -1.02, "neighbours_A": {"Ru": [2.55, 2.57, 2.61, 2.61, 2.61, 2.62, 2.68, 2.82, 2.85], "N": [3.03, 3.07], "Si": [3.04]}, "next_atom_beyond_those_A": 3.55, "Voronoi_volume_A3": 15.1}, "nearest_atom_to_that_site_now_A": 2.54, "Ga_to_that_A": 2.65, "over_the_lowest_form_eV": {"r²SCAN": 0.0}}, {"form": "B", "Ga": {"height_A": -0.7, "neighbours_A": {"N": [2.03]}, "next_atom_beyond_those_A": 2.62, "Voronoi_volume_A3": 15.5, "from_the_nearest_Ru_site_A": 0.36, "Bader_charge_e": 0.66}, "emptiest_Ru_site_before_it_was_emptied": {"height_A": -1.07, "neighbours_A": {"N": [2.23], "Si": [2.38], "Ru": [2.52, 2.59, 2.62, 2.65, 2.68, 2.7, 2.78, 2.82, 2.82]}, "next_atom_beyond_those_A": 3.02, "Voronoi_volume_A3": 13.0}, "nearest_atom_to_that_site_now_A": 2.15, "Ga_to_that_A": 2.89, "over_the_lowest_form_eV": {"r²SCAN": 0.04}}, {"form": "C", "Ga": {"height_A": -1.0, "neighbours_A": {"Ru": [2.56, 2.6, 2.62, 2.62, 2.65, 2.68, 2.72, 2.8, 2.81], "N": [3.09, 3.12], "Si": [3.1]}, "next_atom_beyond_those_A": 3.56, "Voronoi_volume_A3": 15.5, "from_the_nearest_Ru_site_A": 0.06, "Bader_charge_e": 0.45}, "emptiest_Ru_site_before_it_was_emptied": {"height_A": -1.07, "neighbours_A": {"N": [2.23], "Si": [2.38], "Ru": [2.52, 2.59, 2.62, 2.65, 2.68, 2.7, 2.78, 2.82, 2.82]}, "next_atom_beyond_those_A": 3.02, "Voronoi_volume_A3": 13.0}, "nearest_atom_to_that_site_now_A": 2.13, "Ga_to_that_A": 4.75, "over_the_lowest_form_eV": {"r²SCAN": 0.07}}, {"form": "D", "Ga": {"height_A": -0.72, "neighbours_A": {"N": [2.02]}, "next_atom_beyond_those_A": 2.61, "Voronoi_volume_A3": 15.7, "from_the_nearest_Ru_site_A": 0.31, "Bader_charge_e": 0.68}, "emptiest_Ru_site_before_it_was_emptied": {"height_A": -1.18, "neighbours_A": {"Si": [2.3], "Ru": [2.5, 2.52, 2.55, 2.63, 2.64, 2.65, 2.67, 2.69, 2.83]}, "next_atom_beyond_those_A": 3.07, "Voronoi_volume_A3": 13.3}, "nearest_atom_to_that_site_now_A": 2.2, "Ga_to_that_A": 2.77, "over_the_lowest_form_eV": {"r²SCAN": 1.02}}, {"form": "E", "Ga": {"height_A": -0.71, "neighbours_A": {"N": [2.04]}, "next_atom_beyond_those_A": 2.61, "Voronoi_volume_A3": 16.5, "from_the_nearest_Ru_site_A": 0.32, "Bader_charge_e": 0.64}, "emptiest_Ru_site_before_it_was_emptied": {"height_A": -0.98, "neighbours_A": {"N": [2.15], "Ru": [2.56, 2.62, 2.62, 2.63, 2.64, 2.69, 2.7, 2.82, 2.82]}, "next_atom_beyond_those_A": 3.19, "Voronoi_volume_A3": 14.2}, "nearest_atom_to_that_site_now_A": 2.3, "Ga_to_that_A": 2.75, "over_the_lowest_form_eV": {"r²SCAN": 1.24}}, {"form": "F", "Ga": {"height_A": -0.71, "neighbours_A": {"N": [2.04]}, "next_atom_beyond_those_A": 2.64, "Voronoi_volume_A3": 16.4, "from_the_nearest_Ru_site_A": 0.32, "Bader_charge_e": 0.66}, "emptiest_Ru_site_before_it_was_emptied": {"height_A": -0.98, "neighbours_A": {"N": [2.15], "Ru": [2.56, 2.62, 2.62, 2.63, 2.64, 2.69, 2.7, 2.82, 2.82]}, "next_atom_beyond_those_A": 3.19, "Voronoi_volume_A3": 14.2}, "nearest_atom_to_that_site_now_A": 2.3, "Ga_to_that_A": 2.69, "over_the_lowest_form_eV": {"r²SCAN": 1.32}}], "lowest_form_over_the_lowest_state_of_Ga_here_eV": {"r²SCAN": 1.12, "PBEsol": 1.34, "RPBE": 0.97}, "main_hops": [{"hop": 1, "between_forms": ["E", "F"], "atoms_that_move_A": [["Ga", 2.59]], "Ga_at_the_top": {"height_A": -0.54, "neighbours_A": {"Ru": [2.46, 2.46, 2.69], "N": [2.78, 2.82, 2.96]}, "next_atom_beyond_those_A": 3.18, "Voronoi_volume_A3": 19.0, "Bader_charge_e": 0.62}, "top_over_its_two_ends_eV": {"r²SCAN": [0.75, 0.68]}, "top_over_the_lowest_form_eV": {"r²SCAN": 1.99}}, {"hop": 2, "between_forms": ["one that isn't listed", "one that isn't listed"], "atoms_that_move_A": [["Ru", 2.56], ["Ru", 2.5]], "Ru_at_the_top": {"height_A": -0.68, "neighbours_A": {"N": [2.13], "Ru": [2.4, 2.59, 2.71], "Si": [2.48], "Ga": [2.52]}, "next_atom_beyond_those_A": 2.99, "Voronoi_volume_A3": 15.1, "Bader_charge_e": -0.0}, "top_over_the_lowest_form_eV": {"r²SCAN": 2.22}}, {"hop": 3, "between_forms": ["E", "D"], "atoms_that_move_A": [["Ru", 2.54]], "Ru_at_the_top": {"height_A": -0.87, "neighbours_A": {"Si": [2.36], "Ru": [2.48, 2.57, 2.75, 2.96], "Ga": [2.48], "N": [2.76]}, "next_atom_beyond_those_A": 3.17, "Voronoi_volume_A3": 16.7, "Bader_charge_e": -0.25}, "top_over_its_two_ends_eV": {"r²SCAN": [1.01, 1.23]}, "top_over_the_lowest_form_eV": {"r²SCAN": 2.25}}, {"hop": 4, "between_forms": ["one that isn't listed", "one that isn't listed"], "atoms_that_move_A": [["Ru", 2.5]], "Ru_at_the_top": {"height_A": -1.0, "neighbours_A": {"N": [2.28], "Si": [2.28], "Ru": [2.42, 2.48, 2.51]}, "next_atom_beyond_those_A": 2.77, "Voronoi_volume_A3": 15.5, "Bader_charge_e": -0.22}, "top_over_the_lowest_form_eV": {"r²SCAN": 2.26}}], "lowest_route_along_[2-1-10]": {"hops_in_a_repeat": 25, "repeat_A": {"[2-1-10]": 6.76, "[01-10]": 11.71}, "highest_hop": 4, "migration_barrier_eV": {"r²SCAN": 2.26, "PBEsol": 2.27, "RPBE": 2.21}}, "lowest_route_along_[01-10]": {"hops_in_a_repeat": 25, "repeat_A": {"[2-1-10]": 6.76, "[01-10]": 11.71}, "highest_hop": 4, "migration_barrier_eV": {"r²SCAN": 2.26, "PBEsol": 2.27, "RPBE": 2.21}}}, {"defect": "Ga as an interstitial, or on a site beside an interstitial Ru atom", "searched": {"PET-MAD": {"starts": 268, "forms": 82, "paths": 754}, "r²SCAN": {"forms": 10, "paths": 6, "further_tops_looked_at": 5}}, "forms": [{"form": "A", "Ga": {"height_A": 0.94, "neighbours_A": {"N": [2.01, 2.04]}, "next_atom_beyond_those_A": 2.37, "Voronoi_volume_A3": 14.0, "from_the_nearest_Ru_site_A": 2.22, "Bader_charge_e": 1.04}, "over_the_lowest_form_eV": {"r²SCAN": 0.0}}, {"form": "B", "Ga": {"height_A": 1.0, "neighbours_A": {"N": [1.99, 2.01]}, "next_atom_beyond_those_A": 2.35, "Voronoi_volume_A3": 13.7, "from_the_nearest_Ru_site_A": 2.36, "Bader_charge_e": 1.12}, "over_the_lowest_form_eV": {"r²SCAN": 0.16}}, {"form": "C", "Ga": {"height_A": 0.57, "neighbours_A": {"N": [1.91, 2.07]}, "next_atom_beyond_those_A": 2.28, "Voronoi_volume_A3": 12.3, "from_the_nearest_Ru_site_A": 2.0, "Bader_charge_e": 0.92}, "over_the_lowest_form_eV": {"r²SCAN": 0.33}}], "lowest_form_over_the_lowest_state_of_Ga_here_eV": {"r²SCAN": 1.81, "PBEsol": 1.81, "RPBE": 1.77}, "main_hops": [{"hop": 1, "between_forms": ["C", "B"], "atoms_that_move_A": [["Ga", 3.91]], "Ga_at_the_top": {"height_A": 0.33, "neighbours_A": {"N": [1.78]}, "next_atom_beyond_those_A": 2.19, "Voronoi_volume_A3": 13.2, "Bader_charge_e": 0.71}, "top_over_its_two_ends_eV": {"r²SCAN": [2.28, 2.45]}, "top_over_the_lowest_form_eV": {"r²SCAN": 2.61}}], "lowest_route_along_[2-1-10]": {"hops_in_a_repeat": 8, "repeat_A": {"[2-1-10]": 6.76, "[01-10]": 11.71}, "highest_hop": 1, "migration_barrier_eV": {"r²SCAN": 2.61, "PBEsol": 2.79, "RPBE": 2.45}}, "lowest_route_along_[01-10]": {"hops_in_a_repeat": 8, "repeat_A": {"[2-1-10]": 6.76, "[01-10]": 11.71}, "highest_hop": 1, "migration_barrier_eV": {"r²SCAN": 2.61, "PBEsol": 2.79, "RPBE": 2.45}}}], "result": {"in the perfect crystal": {"carried_in_r²SCAN_by": "Ga in place of Ru, with one Ru vacancy", "activation_energy_eV": {"r²SCAN": 4.66, "PBEsol": 4.94, "RPBE": 4.36}}, "along [2-1-10]": {"carried_in_r²SCAN_by": "Ga in place of Ru, with one Ru vacancy", "activation_energy_eV": {"r²SCAN": 3.38, "PBEsol": 3.6, "RPBE": 3.18}}, "along [01-10]": {"carried_in_r²SCAN_by": "Ga in place of Ru, with one Ru vacancy", "activation_energy_eV": {"r²SCAN": 3.38, "PBEsol": 3.6, "RPBE": 3.18}}, "segregation_energy_eV_negative_if_bound": {"r²SCAN": -1.13, "PBEsol": -1.22, "RPBE": -1.1}, "easiest_top_over_the_lowest_state_in_the_perfect_crystal_eV": {"r²SCAN": 2.25, "PBEsol": 2.38, "RPBE": 2.09}, "easiest_direction_less_the_perfect_crystal_eV": {"r²SCAN": -1.28, "PBEsol": -1.33, "RPBE": -1.17}, "agreement": "The methods agree on the sign. In r²SCAN, PBEsol and RPBE the activation energy is lower along the interface. They span 0.16 eV, or 12% of the largest.", "with_the_segregation_energy_counted": {"about": "That difference plus the segregation energy is the change in the activation energy of the flux of Ga, while it's dilute and in equilibrium with the perfect crystal. A strongly bound one soon fills its sites, and then gains less.", "easiest_direction_less_the_perfect_crystal_eV": {"r²SCAN": -2.41, "PBEsol": -2.55, "RPBE": -2.27}, "agreement": "The methods agree on the sign. In r²SCAN, PBEsol and RPBE that flux has a lower activation energy along the interface. They span 0.28 eV, or 11% of the largest."}, "log10_rates": {"about": "The common logarithm of (kT/h) exp(−E/kT), per second, with that activation energy as E. The prefactor is assumed, and entropies and correlation are left out, so it may be off by a few powers of ten.", "at_100_C": {"easiest direction": {"r²SCAN": -32.8, "PBEsol": -35.7, "RPBE": -30.1, "spread": 5.6}, "perfect crystal": {"r²SCAN": -50.0, "PBEsol": -53.8, "RPBE": -46.0, "spread": 7.8}}, "at_400_C": {"easiest direction": {"r²SCAN": -12.2, "PBEsol": -13.8, "RPBE": -10.7, "spread": 3.1}, "perfect crystal": {"r²SCAN": -21.7, "PBEsol": -23.8, "RPBE": -19.5, "spread": 4.3}}}}, "structures": {"of": "Ga in place of Ru, with one Ru vacancy, at the interface, relaxed in r²SCAN", "cell_A": [[13.5215, 0.0, 0.0], [-6.7608, 11.71, 0.0], [0.0, 0.0, 24.551]], "interface_at_z_A": 12.28, "symbols": "Si Si Si N N N N Si Si Si N N N N Si Si Si N N N N Si Si Si N N N N Si Si Si N N N N Si Si Si N N N N Ru Ru Ru Ru Ru Ru Ru Ru Ru Ru Ru Ru Ru Ru Ru Ru Ru Ru Ru Ru Ru Ru Ru Ru Ru Si Si Si N N N N Si Si Si N N N N Si Si Si N N N N Si Si Si N N N N Si Si Si N N N N Si Si Si N N N N Si Si Si N N N N Si Si Si N N N N Si Si Si N N N N Si Si Si N N N N Si Si Si N N N N Si Si Si N N N N Si Si Si N N N N Si Si Si N N N N Si Si Si N N N N Si Si Si N N N N Si Si Si N N N N Si Si Si N N N N Ru Ru Ru Ru Ru Ru Ru Ru Ru Ru Ru Ru Ru Ru Ru Ru Ru Ru Ru Ru Ru Ru Ru Ru Ru Ru Ru Ru Ru Ru Ru Ru Ru Ru Ru Ru Ru Ru Ru Ru Ru Ru Ru Ru Ru Ru Ru Ru Ru Ru Ru Ru Ru Ru Ru Ru Ru Ru Ru Ru Ru Ru Ru Ru Ru Ru Ru Ru Ru Ru Ru Ru Ru Ru Ru Ru Ru Ru Ru Ru Ru Ru Ru Ru Ru Ru Ru Ru Ru Ru Ru Ru Ru Ru Ru Ru Ru Ru Ru Ru Ru Ru Ru Ru Ru Ru Ru Ru Ru Ru Ru Ru Ru Ru Ru Ru Ru Ru Ru Ru Ru Ru Ru Ga", "lowest_form_A": [[5.56, 6.4, 21.94], [5.19, 9.4, 21.88], [2.72, 7.6, 21.95], [4.49, 7.79, 22.01], [11.28, 1.07, 21.82], [6.95, 1.43, 21.82], [2.04, 9.21, 21.82], [-1.22, 10.32, 21.88], [5.22, 1.65, 21.95], [-4.0, 11.5, 21.94], [4.5, 0.03, 22.01], [4.53, 5.0, 21.82], [0.17, 5.33, 21.82], [2.06, 1.39, 21.82], [-1.19, 2.46, 21.95], [-1.56, 5.52, 21.94], [9.54, 3.7, 21.88], [-2.23, 3.9, 22.01], [-2.26, 8.89, 21.8], [6.95, 9.22, 21.8], [8.83, 5.32, 21.8], [7.97, 1.47, 23.22], [1.5, 10.07, 23.22], [10.8, 0.17, 23.22], [9.01, 0.0, 23.22], [2.04, 6.82, 23.37], [6.61, 6.43, 23.38], [4.72, 10.33, 23.2], [1.08, 5.34, 23.28], [1.6, 2.17, 23.28], [4.08, 4.2, 23.28], [2.25, 3.9, 23.21], [-4.5, 10.58, 23.38], [-0.18, 10.26, 23.2], [4.88, 2.63, 23.37], [7.9, 9.18, 23.23], [8.38, 6.16, 23.23], [-2.76, 8.08, 23.23], [-4.51, 7.81, 23.18], [8.97, 2.83, 23.2], [-0.17, 2.26, 23.37], [-2.11, 6.41, 23.38], [4.95, 10.17, 0.68], [10.39, 0.82, 0.84], [9.0, 3.11, 0.68], [7.59, 5.4, 0.71], [6.31, 7.77, 0.62], [-5.88, 10.24, 0.71], [-0.46, 0.89, 0.66], [-1.81, 3.14, 0.74], [-3.13, 5.49, 0.62], [-4.51, 7.81, 0.79], [-3.19, 10.16, 0.62], [2.24, 0.79, 0.64], [0.85, 3.18, 0.82], [-0.44, 5.47, 0.64], [-1.72, 7.78, 0.71], [-0.43, 10.15, 0.68], [4.94, 0.76, 0.74], [3.58, 3.05, 0.82], [2.33, 5.48, 0.82], [1.0, 7.76, 0.66], [2.27, 10.11, 0.84], [7.61, 0.78, 0.84], [6.22, 3.07, 0.66], [4.96, 5.45, 0.64], [3.63, 7.81, 0.74], [5.64, 6.37, 13.29], [5.34, 9.49, 13.34], [2.86, 7.53, 13.34], [4.63, 7.86, 13.37], [11.33, 1.22, 13.32], [6.85, 1.4, 13.28], [2.11, 9.06, 13.36], [-1.14, 10.17, 13.32], [5.13, 1.56, 13.31], [-4.03, 11.45, 13.28], [-2.24, 11.58, 13.35], [4.51, 5.02, 13.23], [0.17, 5.3, 13.23], [2.11, 1.39, 13.22], [-1.2, 2.61, 13.32], [-1.56, 5.6, 13.29], [9.39, 3.76, 13.31], [11.15, 3.99, 13.35], [-2.15, 8.79, 13.24], [7.04, 9.36, 13.24], [8.67, 5.31, 13.23], [7.94, 1.39, 14.6], [1.6, 10.06, 14.63], [10.77, 0.25, 14.62], [9.02, -0.01, 14.52], [2.29, 6.68, 14.74], [6.56, 6.38, 14.75], [4.75, 10.35, 14.7], [1.21, 5.29, 14.63], [1.57, 2.29, 14.62], [4.0, 4.11, 14.62], [2.26, 3.9, 14.52], [-4.5, 10.65, 14.75], [-0.15, 10.24, 14.72], [4.69, 2.49, 14.72], [8.02, 9.25, 14.65], [8.28, 6.22, 14.65], [-2.74, 7.98, 14.64], [-4.5, 7.81, 14.59], [8.95, 2.83, 14.69], [-0.17, 2.52, 14.72], [-2.03, 6.4, 14.75], [5.54, 6.38, 16.15], [5.23, 9.43, 16.12], [2.75, 7.61, 16.15], [4.51, 7.82, 16.12], [11.27, 1.05, 16.11], [6.99, 1.42, 16.09], [2.04, 9.23, 16.12], [-1.2, 10.28, 16.12], [5.24, 1.62, 16.14], [-3.99, 11.54, 16.15], [4.53, 0.01, 16.12], [4.52, 4.94, 16.1], [0.23, 5.34, 16.1], [2.03, 1.43, 16.1], [-1.2, 2.47, 16.14], [-1.53, 5.51, 16.14], [9.5, 3.71, 16.11], [11.27, 3.89, 16.11], [-2.24, 8.85, 16.1], [6.99, 9.25, 16.1], [8.79, 5.33, 16.09], [7.97, 1.42, 17.53], [1.55, 10.09, 17.54], [10.78, 0.19, 17.54], [9.02, -0.0, 17.52], [2.24, 6.77, 17.59], [6.54, 6.36, 17.58], [4.75, 10.29, 17.55], [1.22, 5.33, 17.54], [1.54, 2.29, 17.54], [4.02, 4.09, 17.54], [2.26, 3.9, 17.52], [-4.51, 10.68, 17.58], [-0.22, 10.26, 17.56], [4.75, 2.48, 17.58], [7.98, 9.24, 17.53], [8.3, 6.19, 17.53], [-2.74, 7.99, 17.53], [-4.5, 7.81, 17.52], [9.0, 2.87, 17.55], [-0.22, 2.46, 17.58], [-2.01, 6.38, 17.58], [5.55, 6.38, 19.02], [5.22, 9.42, 18.99], [2.75, 7.62, 19.03], [4.51, 7.8, 19.03], [11.29, 1.04, 18.98], [6.99, 1.45, 18.97], [2.02, 9.22, 18.98], [-1.21, 10.29, 18.99], [5.22, 1.62, 19.02], [-4.01, 11.52, 19.02], [4.51, 0.0, 19.03], [4.52, 4.94, 18.98], [0.22, 5.35, 18.98], [2.02, 1.42, 18.98], [-1.21, 2.48, 19.02], [-1.54, 5.52, 19.02], [9.52, 3.71, 18.99], [-2.25, 3.9, 19.03], [-2.24, 8.84, 18.97], [6.99, 9.26, 18.97], [8.78, 5.32, 18.97], [7.98, 1.44, 20.4], [1.53, 10.09, 20.41], [10.78, 0.18, 20.41], [9.01, 0.0, 20.44], [2.24, 6.76, 20.47], [6.54, 6.37, 20.47], [4.73, 10.28, 20.42], [1.21, 5.33, 20.42], [1.54, 2.29, 20.42], [4.01, 4.09, 20.42], [2.25, 3.9, 20.44], [-4.51, 10.67, 20.47], [-0.23, 10.28, 20.42], [4.74, 2.49, 20.47], [7.98, 9.24, 20.4], [8.3, 6.19, 20.4], [-2.75, 7.99, 20.4], [-4.51, 7.81, 20.42], [9.02, 2.87, 20.42], [-0.22, 2.46, 20.47], [-2.03, 6.38, 20.47], [3.63, 10.94, 2.87], [8.99, 1.58, 2.87], [7.65, 3.89, 2.76], [6.31, 6.27, 2.84], [4.98, 8.6, 2.73], [6.3, 10.95, 2.76], [11.74, 1.58, 2.79], [10.34, 3.92, 2.74], [9.01, 6.2, 2.76], [7.62, 8.61, 2.76], [-4.49, 10.92, 2.84], [0.91, 1.54, 2.78], [-0.5, 3.94, 2.81], [-1.83, 6.24, 2.85], [-3.12, 8.61, 2.76], [-1.81, 10.9, 2.74], [3.6, 1.51, 2.81], [2.25, 3.9, 2.82], [0.88, 6.25, 2.78], [-0.43, 8.59, 2.76], [0.89, 10.9, 2.86], [6.29, 1.57, 2.79], [4.97, 3.92, 2.78], [3.66, 6.27, 2.81], [2.26, 8.57, 2.78], [4.97, 10.14, 4.92], [10.37, 0.8, 4.93], [9.01, 3.15, 4.92], [7.66, 5.46, 4.91], [6.3, 7.82, 4.92], [7.65, 10.15, 4.9], [-0.46, 0.79, 4.93], [11.7, 3.13, 4.95], [10.35, 5.46, 4.92], [-4.51, 7.81, 4.91], [-3.15, 10.15, 4.92], [2.25, 0.78, 4.91], [0.88, 3.12, 4.93], [-0.45, 5.47, 4.91], [-1.8, 7.82, 4.9], [-0.48, 10.14, 4.92], [4.96, 0.77, 4.93], [3.62, 3.12, 4.93], [2.25, 5.48, 4.93], [0.9, 7.81, 4.92], [2.26, 10.14, 4.94], [7.64, 0.78, 4.94], [6.31, 3.12, 4.94], [4.96, 5.47, 4.92], [3.61, 7.82, 4.94], [3.6, 10.93, 7.09], [9.01, 1.58, 7.08], [7.67, 3.9, 7.08], [6.32, 6.24, 7.09], [4.94, 8.58, 7.06], [6.31, 10.93, 7.06], [11.73, 1.56, 7.08], [10.36, 3.89, 7.08], [9.02, 6.26, 7.06], [7.67, 8.58, 7.05], [-4.52, 10.93, 7.08], [0.89, 1.57, 7.1], [-0.44, 3.89, 7.1], [-1.8, 6.26, 7.08], [-3.17, 8.59, 7.04], [-1.8, 10.95, 7.08], [3.6, 1.59, 7.1], [2.25, 3.91, 7.05], [0.91, 6.25, 7.09], [-0.46, 8.6, 7.07], [0.88, 10.94, 7.06], [6.31, 1.58, 7.09], [4.95, 3.9, 7.1], [3.58, 6.25, 7.1], [2.24, 8.58, 7.08], [4.96, 10.14, 9.16], [10.36, 0.81, 9.15], [9.01, 3.08, 9.23], [7.72, 5.46, 9.17], [6.31, 7.82, 9.15], [7.62, 10.1, 9.16], [-0.45, 0.74, 9.26], [-1.76, 3.07, 9.24], [10.35, 5.48, 9.14], [-4.51, 7.81, 9.24], [-3.16, 10.14, 9.15], [2.24, 0.81, 9.16], [0.9, 3.1, 9.27], [-0.43, 5.46, 9.16], [-1.83, 7.86, 9.15], [-0.45, 10.16, 9.2], [4.95, 0.85, 9.21], [3.63, 3.14, 9.27], [2.22, 5.49, 9.27], [0.87, 7.81, 9.25], [2.22, 10.17, 9.15], [7.69, 0.8, 9.18], [6.34, 3.16, 9.26], [4.94, 5.46, 9.16], [3.53, 7.8, 9.23], [7.68, 4.01, 11.34], [6.36, 6.27, 11.12], [4.91, 8.48, 11.24], [6.41, 10.87, 11.34], [11.66, 1.38, 11.31], [10.49, 3.94, 11.22], [9.05, 6.19, 11.31], [7.6, 8.6, 11.31], [-4.53, 10.89, 11.12], [0.96, 1.5, 11.36], [-0.36, 3.9, 11.38], [-1.84, 6.28, 11.11], [-3.11, 8.64, 11.31], [-1.86, 11.04, 11.21], [3.6, 1.67, 11.39], [2.26, 3.91, 11.27], [0.83, 6.23, 11.36], [-0.53, 8.6, 11.32], [0.85, 10.99, 11.24], [6.51, 1.63, 11.26], [4.96, 4.01, 11.35], [3.54, 6.18, 11.38], [2.13, 8.7, 11.3], [3.58, 10.91, 11.24]], "top_of_the_easiest_route_A": [[5.56, 6.4, 21.94], [5.19, 9.4, 21.88], [2.72, 7.6, 21.95], [4.49, 7.79, 22.01], [11.28, 1.07, 21.82], [6.95, 1.43, 21.82], [2.04, 9.21, 21.82], [-1.22, 10.32, 21.88], [5.22, 1.65, 21.95], [-4.0, 11.5, 21.94], [4.5, 0.03, 22.01], [4.53, 5.0, 21.82], [0.17, 5.33, 21.82], [2.06, 1.39, 21.82], [-1.19, 2.46, 21.95], [-1.56, 5.52, 21.94], [9.54, 3.7, 21.88], [-2.23, 3.9, 22.01], [-2.26, 8.89, 21.8], [6.95, 9.22, 21.8], [8.83, 5.32, 21.8], [7.97, 1.47, 23.22], [1.5, 10.07, 23.22], [10.8, 0.17, 23.22], [9.01, 0.0, 23.22], [2.04, 6.82, 23.37], [6.61, 6.43, 23.38], [4.72, 10.33, 23.2], [1.08, 5.34, 23.28], [1.6, 2.17, 23.28], [4.08, 4.2, 23.28], [2.25, 3.9, 23.21], [-4.5, 10.58, 23.38], [-0.18, 10.26, 23.2], [4.88, 2.63, 23.37], [7.9, 9.18, 23.23], [8.38, 6.16, 23.23], [-2.76, 8.08, 23.23], [-4.51, 7.81, 23.18], [8.97, 2.83, 23.2], [-0.17, 2.26, 23.37], [-2.11, 6.41, 23.38], [4.95, 10.17, 0.68], [10.39, 0.82, 0.84], [9.0, 3.11, 0.68], [7.59, 5.4, 0.71], [6.31, 7.77, 0.62], [-5.88, 10.24, 0.71], [-0.46, 0.89, 0.66], [-1.81, 3.14, 0.74], [-3.13, 5.49, 0.62], [-4.51, 7.81, 0.79], [-3.19, 10.16, 0.62], [2.24, 0.79, 0.64], [0.85, 3.18, 0.82], [-0.44, 5.47, 0.64], [-1.72, 7.78, 0.71], [-0.43, 10.15, 0.68], [4.94, 0.76, 0.74], [3.58, 3.05, 0.82], [2.33, 5.48, 0.82], [1.0, 7.76, 0.66], [2.27, 10.11, 0.84], [7.61, 0.78, 0.84], [6.22, 3.07, 0.66], [4.96, 5.45, 0.64], [3.63, 7.81, 0.74], [5.65, 6.37, 13.27], [5.32, 9.52, 13.31], [2.9, 7.56, 13.34], [4.66, 7.87, 13.36], [11.34, 1.22, 13.33], [6.85, 1.33, 13.31], [2.19, 9.12, 13.33], [-1.12, 10.13, 13.3], [5.14, 1.52, 13.33], [-4.03, 11.43, 13.28], [-2.23, 11.53, 13.35], [4.51, 5.03, 13.22], [0.2, 5.33, 13.21], [2.13, 1.38, 13.22], [-1.15, 2.6, 13.34], [-1.52, 5.6, 13.3], [9.48, 3.65, 13.21], [11.23, 3.98, 13.29], [-2.12, 8.72, 13.19], [7.03, 9.35, 13.24], [8.82, 5.25, 13.24], [7.96, 1.4, 14.61], [1.62, 10.06, 14.63], [10.79, 0.25, 14.63], [9.04, -0.0, 14.55], [2.3, 6.7, 14.73], [6.6, 6.34, 14.72], [4.77, 10.36, 14.7], [1.24, 5.31, 14.63], [1.6, 2.28, 14.62], [4.01, 4.11, 14.61], [2.27, 3.9, 14.52], [-4.49, 10.64, 14.75], [-0.14, 10.2, 14.7], [4.7, 2.48, 14.71], [8.02, 9.22, 14.65], [8.34, 6.16, 14.62], [-2.73, 7.97, 14.63], [-4.48, 7.79, 14.57], [8.99, 2.82, 14.68], [-0.14, 2.5, 14.74], [-2.0, 6.4, 14.74], [5.57, 6.37, 16.12], [5.25, 9.43, 16.12], [2.78, 7.61, 16.15], [4.53, 7.81, 16.1], [11.29, 1.05, 16.12], [7.0, 1.43, 16.1], [2.07, 9.23, 16.12], [-1.18, 10.27, 16.11], [5.25, 1.62, 16.14], [-3.98, 11.52, 16.14], [4.54, -0.0, 16.11], [4.54, 4.93, 16.09], [0.25, 5.34, 16.09], [2.05, 1.42, 16.1], [-1.18, 2.47, 16.15], [-1.51, 5.5, 16.14], [9.52, 3.7, 16.1], [11.29, 3.89, 16.1], [-2.23, 8.84, 16.08], [7.01, 9.24, 16.09], [8.81, 5.32, 16.1], [7.99, 1.43, 17.53], [1.56, 10.09, 17.54], [10.79, 0.19, 17.54], [9.03, -0.0, 17.53], [2.26, 6.76, 17.58], [6.55, 6.35, 17.57], [4.76, 10.29, 17.55], [1.23, 5.33, 17.54], [1.56, 2.28, 17.54], [4.03, 4.09, 17.53], [2.27, 3.9, 17.52], [-4.5, 10.67, 17.58], [-0.2, 10.26, 17.55], [4.76, 2.48, 17.57], [7.99, 9.23, 17.53], [8.32, 6.18, 17.52], [-2.73, 7.99, 17.52], [-4.49, 7.8, 17.52], [9.02, 2.86, 17.54], [-0.2, 2.46, 17.59], [-2.0, 6.38, 17.57], [5.56, 6.38, 19.01], [5.23, 9.42, 18.99], [2.76, 7.61, 19.03], [4.52, 7.8, 19.03], [11.3, 1.03, 18.98], [6.99, 1.45, 18.97], [2.02, 9.22, 18.98], [-1.2, 10.28, 18.99], [5.23, 1.62, 19.02], [-4.0, 11.52, 19.02], [4.52, 0.0, 19.03], [4.53, 4.94, 18.98], [0.23, 5.35, 18.98], [2.03, 1.42, 18.99], [-1.2, 2.47, 19.03], [-1.53, 5.52, 19.02], [9.52, 3.71, 18.98], [-2.24, 3.9, 19.02], [-2.23, 8.84, 18.96], [7.0, 9.25, 18.97], [8.79, 5.32, 18.97], [7.98, 1.44, 20.41], [1.53, 10.09, 20.41], [10.78, 0.18, 20.41], [9.02, 0.0, 20.44], [2.24, 6.76, 20.47], [6.54, 6.37, 20.46], [4.74, 10.27, 20.42], [1.21, 5.33, 20.42], [1.54, 2.29, 20.42], [4.02, 4.09, 20.41], [2.26, 3.9, 20.44], [-4.51, 10.66, 20.47], [-0.23, 10.28, 20.42], [4.74, 2.48, 20.47], [7.98, 9.23, 20.4], [8.3, 6.19, 20.4], [-2.75, 7.99, 20.39], [-4.5, 7.81, 20.42], [9.02, 2.87, 20.42], [-0.21, 2.46, 20.47], [-2.02, 6.38, 20.46], [3.63, 10.94, 2.87], [8.99, 1.58, 2.87], [7.65, 3.89, 2.77], [6.3, 6.28, 2.84], [4.98, 8.61, 2.74], [6.3, 10.95, 2.77], [11.73, 1.58, 2.79], [10.34, 3.93, 2.74], [9.01, 6.21, 2.76], [7.62, 8.62, 2.76], [-4.49, 10.92, 2.84], [0.91, 1.54, 2.78], [-0.5, 3.94, 2.81], [-1.83, 6.24, 2.86], [-3.12, 8.61, 2.76], [-1.81, 10.9, 2.74], [3.59, 1.51, 2.8], [2.25, 3.91, 2.82], [0.87, 6.25, 2.78], [-0.44, 8.59, 2.77], [0.89, 10.9, 2.87], [6.29, 1.57, 2.78], [4.96, 3.93, 2.78], [3.65, 6.27, 2.81], [2.25, 8.57, 2.79], [4.96, 10.14, 4.93], [10.36, 0.8, 4.95], [9.01, 3.14, 4.92], [7.65, 5.46, 4.9], [6.29, 7.83, 4.91], [7.64, 10.16, 4.9], [-0.47, 0.79, 4.93], [11.71, 3.13, 4.95], [10.34, 5.46, 4.93], [-4.52, 7.83, 4.9], [-3.15, 10.14, 4.92], [2.24, 0.78, 4.91], [0.88, 3.12, 4.92], [-0.46, 5.47, 4.93], [-1.81, 7.82, 4.91], [-0.48, 10.14, 4.93], [4.95, 0.77, 4.93], [3.6, 3.12, 4.92], [2.24, 5.49, 4.93], [0.89, 7.81, 4.95], [2.25, 10.14, 4.94], [7.64, 0.78, 4.94], [6.3, 3.12, 4.92], [4.95, 5.47, 4.91], [3.6, 7.82, 4.94], [3.59, 10.95, 7.11], [9.01, 1.58, 7.1], [7.66, 3.91, 7.06], [6.28, 6.26, 7.06], [4.92, 8.6, 7.07], [6.28, 10.94, 7.07], [11.72, 1.58, 7.12], [10.37, 3.91, 7.07], [8.97, 6.3, 6.98], [7.66, 8.59, 7.06], [-4.52, 10.92, 7.08], [0.89, 1.57, 7.1], [-0.45, 3.9, 7.13], [-1.81, 6.26, 7.09], [-3.17, 8.58, 7.06], [-1.81, 10.95, 7.07], [3.6, 1.58, 7.08], [2.23, 3.91, 7.05], [0.87, 6.25, 7.11], [-0.48, 8.59, 7.1], [0.88, 10.95, 7.1], [6.3, 1.58, 7.07], [4.92, 3.91, 7.06], [3.56, 6.25, 7.1], [2.22, 8.59, 7.11], [4.92, 10.16, 9.22], [10.35, 0.81, 9.27], [9.05, 3.15, 9.17], [7.71, 5.46, 9.09], [6.3, 7.83, 9.14], [7.6, 10.11, 9.15], [-0.44, 0.76, 9.24], [-1.78, 3.14, 9.3], [10.29, 5.52, 9.06], [-4.52, 7.82, 9.23], [-3.15, 10.13, 9.14], [2.25, 0.78, 9.17], [0.9, 3.08, 9.26], [-0.52, 5.44, 9.25], [-1.84, 7.77, 9.24], [-0.46, 10.18, 9.22], [4.94, 0.86, 9.2], [3.63, 3.14, 9.24], [2.19, 5.49, 9.26], [0.84, 7.81, 9.26], [2.22, 10.16, 9.22], [7.66, 0.82, 9.22], [6.29, 3.16, 9.14], [4.91, 5.45, 9.16], [3.52, 7.79, 9.22], [3.5, 10.96, 11.28], [9.04, 1.65, 11.36], [6.36, 6.27, 11.09], [4.9, 8.46, 11.22], [6.37, 10.87, 11.31], [11.75, 1.39, 11.32], [11.15, 5.03, 11.27], [8.97, 6.22, 11.32], [7.58, 8.59, 11.32], [-4.51, 10.81, 11.12], [0.98, 1.47, 11.35], [-0.2, 3.81, 11.49], [-3.14, 8.63, 11.32], [-1.88, 11.07, 11.21], [3.58, 1.66, 11.37], [2.28, 3.91, 11.24], [0.82, 6.25, 11.36], [-0.53, 8.63, 11.33], [0.91, 11.01, 11.27], [6.37, 1.66, 11.27], [4.93, 4.0, 11.36], [3.49, 6.19, 11.37], [2.13, 8.67, 11.3], [7.6, 3.93, 11.3]]}, "run_times": ["search for forms and paths on the learned potential PET-MAD, 22 runs (95 to 319 atoms): 1 to 7,024 s each on 8 vCPUs (AMD EPYC, AMD EPYC 9755, Intel Xeon).", "search for forms and paths on the learned potential PET-MAD, 3 runs (317 to 319 atoms): 83 to 14,073 s each on 16 vCPUs (AMD EPYC, AMD EPYC 9755, Intel Xeon 6975P-C).", "force constants on the learned potential PET-MAD, from which DFT's optimiser starts, 18 runs (317 to 319 atoms): 118 to 901 s each on 8 vCPUs (AMD EPYC 9755).", "r²SCAN relaxations of forms, paths and saddles in the DFT code, 22 runs (317 to 319 atoms): 14 to 227 s each on one H100.", "r²SCAN single point, with a search for lower electronic states, in the DFT code, 15 runs (317 to 319 atoms): 101 to 129 s each on one H100.", "PBEsol stresses of the perfect crystal, for its lattice, in the DFT code (2 atoms): 13 s on 16 vCPUs (AMD EPYC).", "PBEsol single point, with a search for lower electronic states, in the DFT code, 7 runs (317 to 319 atoms): 54 to 61 s each on one H100.", "RPBE stresses of the perfect crystal, for its lattice, in the DFT code (2 atoms): 13 s on 16 vCPUs (AMD EPYC).", "RPBE single point, with a search for lower electronic states, in the DFT code, 7 runs (317 to 319 atoms): 59 to 69 s each on one H100.", "r²SCAN single point, with a search for lower electronic states, in the DFT code (318 atoms): 100 s on one H200.", "PBEsol single point, with a search for lower electronic states, in the DFT code (318 atoms): 60 s on one H200.", "RPBE single point, with a search for lower electronic states, in the DFT code (318 atoms): 60 s on one H200.", "r²SCAN relaxations of forms, paths and saddles in the DFT code, 6 runs (95 to 96 atoms): 246 to 811 s each on 8 vCPUs (AMD EPYC 9755).", "r²SCAN single point, with a search for lower electronic states, in the DFT code, 6 runs (95 to 96 atoms): 584 to 1,860 s each on 8 vCPUs (AMD EPYC, AMD EPYC 9755).", "PBEsol single point, with a search for lower electronic states, in the DFT code, 4 runs (95 to 96 atoms): 355 to 724 s each on 8 vCPUs (AMD EPYC, AMD EPYC 9755).", "RPBE single point, with a search for lower electronic states, in the DFT code, 4 runs (95 to 96 atoms): 338 to 961 s each on 8 vCPUs (AMD EPYC, AMD EPYC 9755)."]}